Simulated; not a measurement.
{"formula": "Pb4VO5(BO3)", "space_group": "P2_1/c", "property": "band gap", "method": {"name": "HSE06, without phonons or spin–orbit coupling, but for the values that name the coupling", "program": "dft", "known_error": "In our tests on 25 oxides of early transition metals to which it gave 2 to 4 eV, HSE06 missed the measured gap, mostly an edge of absorption, by 0.4 eV on average, and was usually too wide."}, "notes": ["HSE06's band edges were sought on its k-mesh, at points where the ground state's bands lie at or near their edges, and where its own levels pointed to a narrower gap. So a place that symmetry doesn't fix is usually taken from those bands, and is only rough.", "The change that spin–orbit coupling makes to the gap is from HSE06 made self-consistent with it.", "HSE06's band edges weren't searched for again with the coupling, so its gap with that may really be narrower.", "Coordinates of k are in the reciprocal axes of the conventional cell."], "caution": "The crystal's structure or ground state is in some doubt; see the notes after the results.", "values": {"band_gap_eV": 3.99, "gap_type": "indirect", "valence_top_at": "near k = (0.5, 0.23, 0)", "conduction_bottom_at": "Γ", "least_direct_gap_eV": 4.04, "least_direct_gap_at": "near k = (0.5, 0.23, 0)", "band_gap_with_spin_orbit_eV": 3.78, "least_direct_gap_with_spin_orbit_eV": 3.88}, "structure": {"cell": {"a": 10.442, "b": 7.143, "c": 12.964, "beta": 113.03}, "sites": [["Pb", "4e", 0.0433, 0.1908, 0.4229], ["Pb", "4e", 0.2555, 0.0103, 0.798], ["Pb", "4e", 0.2639, 0.5142, 0.7685], ["Pb", "4e", 0.3558, 0.7297, 0.0669], ["V", "4e", 0.3965, 0.2453, 0.1003], ["B", "4e", 0.037, 0.7378, 0.3584], ["O", "4e", 0.0251, 0.1285, 0.5982], ["O", "4e", 0.036, 0.0952, 0.2106], ["O", "4e", 0.1783, 0.7496, 0.8831], ["O", "4e", 0.2045, 0.7122, 0.1653], ["O", "4e", 0.2834, 0.0612, 0.0856], ["O", "4e", 0.3145, 0.0995, 0.4943], ["O", "4e", 0.429, 0.1406, 0.7229], ["O", "4e", 0.4492, 0.6707, 0.4046]], "relaxed_in": "r²SCAN", "starting_structure": "a calculated one from the Materials Project"}, "ground_state": {"method": "r²SCAN", "program": "dft", "energy_above_hull_meV_per_atom": 0, "band_gap_eV": 3.18, "band_gap_with_spin_orbit_eV": 3.06, "magnetic_order": "none"}, "notes_on_the_results": {"notes": ["The remaining notes are on the crystal's structure and ground state.", "The ground state's band edges weren't searched for again with spin–orbit coupling, so its gap with that may be too wide."]}, "run_times": {"this_property": ["HSE06 single point with band energies, 2 runs (56 atoms, 9 k-points): 63 s (bands at 1 k-point) and 2.0 min (bands at 9 k-points) on 32 vCPUs (Intel Xeon).", "HSE06+SOC single point with band energies (56 atoms, 9 k-points, bands at 1 k-point): 4.8 min on 32 vCPUs (Intel Xeon).", "Together these used 4.2 vCPU-hours."]}}